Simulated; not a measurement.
{"formula": "Sm2Hf2O5S2", "space_group": "I4/mmm", "property": "effective masses", "method": {"name": "r²SCAN without spin–orbit coupling or phonons, as the bare bands' conductivity masses, averaged over each edge's carriers at 300 K", "program": "Our DFT code and BoltzTraP2 26.3.1", "known_error": "We have no test with 4f electrons in the core, and in our tests against HSE06 with spin–orbit coupling, r²SCAN's mean masses were 8% off for the electrons of 12 semiconductors and 13% off for the holes of nine, which were mostly too light."}, "notes": ["A carrier's mass is the harmonic mean over directions.", "The distance to the next band is the least at one k-point, among the states within 0.1 eV of the edge.", "Real 4f levels, which are left out, can lie within the gap, and then take the place of a band edge.", "Values are capped at 50 mₑ. A heavier mass is only rough, and the interpolation's noise can make it far too light.", "Coordinates of k are in the reciprocal axes of the conventional cell.", "The remaining notes are on the crystal's structure and ground state.", "Sm is calculated as trivalent, with its 4f electrons held in the core, so their moment and levels are left out. Its PAW file is pslibrary's, regenerated with an added f projector that was set by agreement with VASP.", "Sm's empty 4f level may really lie below the conduction band, and narrow the gap.", "The gap in r²SCAN is usually too narrow, unless a real 4f level lies inside it.", "The ground state's values with spin–orbit coupling are our DFT code's without it, plus the changes that VASP finds in r²SCAN, since our DFT code can't add it with our PAW files that hold 4f electrons in the core."], "values": {"electron_mass_mₑ": 0.57, "electron_masses_by_direction_mₑ": {"in the ab plane": 0.38, "along c": 33}, "electron_density_of_states_mass_mₑ": 0.98, "effective_density_of_conduction_states_at_300_K_per_cm3": 2.4e+19, "conduction_bottom_at": "zone-boundary point k = (0, 0, 1)", "distance_to_the_next_conduction_band_eV": 0.33, "hole_mass_mₑ": 0.73, "hole_masses_by_direction_mₑ": {"in the ab plane": 0.49, "along c": "over 50"}, "hole_density_of_states_mass_mₑ": 2.5, "effective_density_of_valence_states_at_300_K_per_cm3": 9.9e+19, "valence_top_at": "Γ", "distance_to_the_next_valence_band_eV": 0.0}, "structure": {"cell": {"a": 3.953, "c": 23.816}, "sites": [["Sm", "4e", 0, 0, 0.3288], ["Hf", "4e", 0, 0, 0.0814], ["O", "2a", 0, 0, 0], ["O", "8g", 0, 0.5, 0.1051], ["S", "4e", 0, 0, 0.2061]], "relaxed_in": "r²SCAN", "starting_structure": "a calculated one from the Open Quantum Materials Database"}, "ground_state": {"method": "r²SCAN", "program": "our DFT code", "energy_above_hull_meV_per_atom": 0, "magnetic_order_without_4f_moments": "none"}, "notes_on_the_results": {"notes": ["The valence band comes within 0.02 eV of its top at the zone-boundary point k = (0, 0, 1) too.", "Holes, whose edge lies at Γ: 0.49 mₑ in the ab plane and over 2500 along c, with a harmonic mean of 0.73. Their band comes within 0.02 eV of that edge at the zone-boundary point k = (0, 0, 1), where the gap counts as direct. Their density-of-states mass, with all bands and valleys, is 2.49 mₑ. Two bands meet at the edge, to within 5 meV."]}, "run_times": {"this_property": ["Our DFT code, r²SCAN single point with band energies, 3 runs (11 atoms, 49 k-points): from 6 s (bands at 1 k-point) to 16 s (bands at 78 k-points) on 4 vCPUs (Intel Xeon), summing to 33 s.", "Our DFT code, r²SCAN single point with band energies, 4 runs (11 atoms, 49 k-points): from 10 s (bands at 170 k-points) to 25 s (bands at 320 k-points) on 16 vCPUs (Intel Xeon), summing to 75 s.", "BoltzTraP2, band interpolation and Boltzmann transport (11 atoms, 6 bands, 520 irreducible k-points): 12 s on 4 vCPUs (AMD EPYC).", "Together these used 23 vCPU-minutes."]}}